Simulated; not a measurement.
{"series": "Wet etching of Si(OSiH₃)(OH)₂–OSiH₃, with no further water molecules", "what_changes": "the etchant", "about": "These values are gathered from the members' own records, and the series may have further members that aren't given here. A pair of members is compared in the methods that have both. The methods disagree on it if two put it in opposite orders, each by more than any stated margin, and it's otherwise too close to tell if one is within that margin. Signs are counted likewise. A percentage is null where the mean size is within the margin. Agreement between methods doesn't show that they're right.", "quantities": [{"quantity": "the free-energy barrier at 25 °C, in kJ/mol, as the largest rise from the separate reactants, their complex or an intermediate", "methods_and_checks": ["Each cluster is a free molecule, whose name gives the bond that breaks after a dash, or as atoms 1 and 2 of its SMILES, and one step's rate isn't a film's etch rate. The functionals' values are def2-TZVPD single points by PySCF 2.15.1, in SMD water unless another continuum is named, on B3LYP-D4's structures, which a learned potential proposed, and with B3LYP-D4's vibrations. Any CCSD(T) is Psi4 1.11's DLPNO, with MP2's correction to the basis limit and ωB97M-V's solvation. The separate reactants are the cluster alone, and the etchant with its waters, each at 1 mol/L but for water, which is pure. Every method's barrier is along the path whose top is the lowest found by ωB97M-V, though it may start from a minimum beside that path, and every method's highest free energy is on that same path, which needn't be the lowest by the other methods. These calculations missed their check against measurements. ωB97M-V's barriers are 13 kJ/mol (17%) off on average for molecules in water, and order 49 of 53 clearly different pairs rightly, but its differences are about as far off as the measured ones are large. Against films' etch rates it's 27 kJ/mol (30%) off for Si, Ge and their compounds, and 44 (54%) too low for metals' oxides. It orders only 24 of 35 clear pairs of films rightly, and wrongly makes nitride faster than silica in dilute HF, and Ge slower than Si in H₂O₂.", {"for": ["OH⁻", "H₃O⁺ (hydrolysis)", "F⁻", "HF₂⁻"], "about": "The continuum alone hydrates a small ion too weakly, so with few waters the separate reactants lie too high, by tens of kJ/mol where there are none, and the levels above them are too low. The barrier can still be much higher, with so little water to carry a proton or hydrate the group that leaves."}, {"for": ["OH⁻", "H₃O⁺ (hydrolysis)"], "about": "Water's own path also runs in such a bath, so a barrier above water's doesn't mean that this etchant slows the step."}], "members": [{"member": "water", "note": "Associative.", "ωB97M-V": 143.2, "PBE0-D3(BJ)": 140.1, "r²SCAN-D4": 133.3, "LC-ωPBE-D3(BJ)": 143.8, "CCSD(T)": 153.2, "ωB97M-V in C-PCM": 141.6}, {"member": "OH⁻", "note": "Associative.", "ωB97M-V": 55.9, "PBE0-D3(BJ)": 62.7, "r²SCAN-D4": 58.6, "LC-ωPBE-D3(BJ)": 61.3, "CCSD(T)": 60.7, "ωB97M-V in C-PCM": 49.8}, {"member": "H₃O⁺ (hydrolysis)", "note": "Associative.", "ωB97M-V": 74.5, "PBE0-D3(BJ)": 84.9, "r²SCAN-D4": 84.0, "LC-ωPBE-D3(BJ)": 80.5, "CCSD(T)": 78.4, "ωB97M-V in C-PCM": 57.9}, {"member": "HF", "note": "Associative.", "ωB97M-V": 98.6, "PBE0-D3(BJ)": 102.6, "r²SCAN-D4": 93.0, "LC-ωPBE-D3(BJ)": 101.9, "CCSD(T)": 110.8, "ωB97M-V in C-PCM": 104.7}, {"member": "F⁻", "note": "Associative.", "ωB97M-V": 43.1, "PBE0-D3(BJ)": 41.0, "r²SCAN-D4": 40.9, "LC-ωPBE-D3(BJ)": 46.3, "CCSD(T)": 43.7, "ωB97M-V in C-PCM": 39.8}, {"member": "HF₂⁻", "note": "Associative.", "ωB97M-V": 36.7, "PBE0-D3(BJ)": 44.3, "r²SCAN-D4": 38.4, "LC-ωPBE-D3(BJ)": 41.3, "CCSD(T)": 38.7, "ωB97M-V in C-PCM": 38.0}, {"member": "H₃PO₄", "note": "Associative.", "ωB97M-V": 78.5, "PBE0-D3(BJ)": 75.0, "r²SCAN-D4": 72.6, "LC-ωPBE-D3(BJ)": 74.2, "ωB97M-V in C-PCM": 76.5}], "agreement": {"margin": 4.0, "all methods": {"on_each_member's_sign": {"agree": 7, "disagree": 0}, "on_each_pair's_order": {"agree": 19, "disagree": 1, "too_close_to_tell": 1}}, "PBE0-D3(BJ) against ωB97M-V": {"on_each_member's_sign": {"agree": 7, "disagree": 0}, "on_each_pair's_order": {"agree": 19, "disagree": 0, "too_close_to_tell": 2}, "mean_difference": 2.87, "mean_absolute_difference_as_percent_of_the_mean_size": 7.1, "mean_absolute_difference_in_changes_between_members_as_percent_of_their_mean_size": 15.9}, "r²SCAN-D4 against ωB97M-V": {"on_each_member's_sign": {"agree": 7, "disagree": 0}, "on_each_pair's_order": {"agree": 19, "disagree": 0, "too_close_to_tell": 2}, "mean_difference": -1.39, "mean_absolute_difference_as_percent_of_the_mean_size": 7.1, "mean_absolute_difference_in_changes_between_members_as_percent_of_their_mean_size": 18.3}, "LC-ωPBE-D3(BJ) against ωB97M-V": {"on_each_member's_sign": {"agree": 7, "disagree": 0}, "on_each_pair's_order": {"agree": 20, "disagree": 0, "too_close_to_tell": 1}, "mean_difference": 2.69, "mean_absolute_difference_as_percent_of_the_mean_size": 5.2, "mean_absolute_difference_in_changes_between_members_as_percent_of_their_mean_size": 9.2}, "ωB97M-V in C-PCM against ωB97M-V": {"on_each_member's_sign": {"agree": 7, "disagree": 0}, "on_each_pair's_order": {"agree": 19, "disagree": 0, "too_close_to_tell": 2}, "mean_difference": -3.17, "mean_absolute_difference_as_percent_of_the_mean_size": 7.0, "mean_absolute_difference_in_changes_between_members_as_percent_of_their_mean_size": 18.7}, "CCSD(T) against ωB97M-V": {"on_each_member's_sign": {"agree": 6, "disagree": 0}, "on_each_pair's_order": {"agree": 15, "disagree": 0}, "mean_difference": 5.58, "mean_absolute_difference_as_percent_of_the_mean_size": 7.4, "mean_absolute_difference_in_changes_between_members_as_percent_of_their_mean_size": 11.6}}}, {"quantity": "the path's highest free energy above the separate reactants at 25 °C, in kJ/mol", "methods_and_checks": ["Each cluster is a free molecule, whose name gives the bond that breaks after a dash, or as atoms 1 and 2 of its SMILES, and one step's rate isn't a film's etch rate. The functionals' values are def2-TZVPD single points by PySCF 2.15.1, in SMD water unless another continuum is named, on B3LYP-D4's structures, which a learned potential proposed, and with B3LYP-D4's vibrations. Any CCSD(T) is Psi4 1.11's DLPNO, with MP2's correction to the basis limit and ωB97M-V's solvation. The separate reactants are the cluster alone, and the etchant with its waters, each at 1 mol/L but for water, which is pure. Every method's barrier is along the path whose top is the lowest found by ωB97M-V, though it may start from a minimum beside that path, and every method's highest free energy is on that same path, which needn't be the lowest by the other methods. These calculations missed their check against measurements. ωB97M-V's barriers are 13 kJ/mol (17%) off on average for molecules in water, and order 49 of 53 clearly different pairs rightly, but its differences are about as far off as the measured ones are large. Against films' etch rates it's 27 kJ/mol (30%) off for Si, Ge and their compounds, and 44 (54%) too low for metals' oxides. It orders only 24 of 35 clear pairs of films rightly, and wrongly makes nitride faster than silica in dilute HF, and Ge slower than Si in H₂O₂.", {"for": ["OH⁻", "H₃O⁺ (hydrolysis)", "F⁻", "HF₂⁻"], "about": "The continuum alone hydrates a small ion too weakly, so with few waters the separate reactants lie too high, by tens of kJ/mol where there are none, and the levels above them are too low. The barrier can still be much higher, with so little water to carry a proton or hydrate the group that leaves."}, {"for": ["OH⁻", "H₃O⁺ (hydrolysis)"], "about": "Water's own path also runs in such a bath, so a barrier above water's doesn't mean that this etchant slows the step."}], "members": [{"member": "water", "ωB97M-V": 143.2, "PBE0-D3(BJ)": 140.1, "r²SCAN-D4": 133.3, "LC-ωPBE-D3(BJ)": 143.8, "CCSD(T)": 153.2, "ωB97M-V in C-PCM": 141.6}, {"member": "OH⁻", "ωB97M-V": 1.3, "PBE0-D3(BJ)": 4.3, "r²SCAN-D4": -3.8, "LC-ωPBE-D3(BJ)": 8.5, "CCSD(T)": 6.7, "ωB97M-V in C-PCM": -23.1}, {"member": "H₃O⁺ (hydrolysis)", "ωB97M-V": 74.5, "PBE0-D3(BJ)": 77.6, "r²SCAN-D4": 79.4, "LC-ωPBE-D3(BJ)": 77.5, "CCSD(T)": 78.4, "ωB97M-V in C-PCM": 48.7}, {"member": "HF", "ωB97M-V": 98.6, "PBE0-D3(BJ)": 102.6, "r²SCAN-D4": 93.0, "LC-ωPBE-D3(BJ)": 101.9, "CCSD(T)": 110.8, "ωB97M-V in C-PCM": 104.7}, {"member": "F⁻", "ωB97M-V": -10.2, "PBE0-D3(BJ)": -6.9, "r²SCAN-D4": -20.2, "LC-ωPBE-D3(BJ)": 3.2, "CCSD(T)": -11.8, "ωB97M-V in C-PCM": -9.5}, {"member": "HF₂⁻", "ωB97M-V": 31.5, "PBE0-D3(BJ)": 37.6, "r²SCAN-D4": 25.2, "LC-ωPBE-D3(BJ)": 41.3, "CCSD(T)": 34.8, "ωB97M-V in C-PCM": 33.3}, {"member": "H₃PO₄", "ωB97M-V": 78.5, "PBE0-D3(BJ)": 75.0, "r²SCAN-D4": 72.6, "LC-ωPBE-D3(BJ)": 74.2, "ωB97M-V in C-PCM": 76.5}], "agreement": {"margin": 4.0, "all methods": {"on_each_member's_sign": {"agree": 5, "disagree": 1, "too_close_to_tell": 1}, "on_each_pair's_order": {"agree": 19, "disagree": 2}}, "PBE0-D3(BJ) against ωB97M-V": {"on_each_member's_sign": {"agree": 6, "disagree": 0, "too_close_to_tell": 1}, "on_each_pair's_order": {"agree": 20, "disagree": 0, "too_close_to_tell": 1}, "mean_difference": 1.84, "mean_absolute_difference_as_percent_of_the_mean_size": 6.0, "mean_absolute_difference_in_changes_between_members_as_percent_of_their_mean_size": 6.2}, "r²SCAN-D4 against ωB97M-V": {"on_each_member's_sign": {"agree": 6, "disagree": 0, "too_close_to_tell": 1}, "on_each_pair's_order": {"agree": 20, "disagree": 0, "too_close_to_tell": 1}, "mean_difference": -5.41, "mean_absolute_difference_as_percent_of_the_mean_size": 10.9, "mean_absolute_difference_in_changes_between_members_as_percent_of_their_mean_size": 7.8}, "LC-ωPBE-D3(BJ) against ωB97M-V": {"on_each_member's_sign": {"agree": 5, "disagree": 0, "too_close_to_tell": 2}, "on_each_pair's_order": {"agree": 20, "disagree": 0, "too_close_to_tell": 1}, "mean_difference": 4.71, "mean_absolute_difference_as_percent_of_the_mean_size": 9.5, "mean_absolute_difference_in_changes_between_members_as_percent_of_their_mean_size": 10.8}, "ωB97M-V in C-PCM against ωB97M-V": {"on_each_member's_sign": {"agree": 6, "disagree": 0, "too_close_to_tell": 1}, "on_each_pair's_order": {"agree": 19, "disagree": 1, "too_close_to_tell": 1}, "mean_difference": -6.46, "mean_absolute_difference_as_percent_of_the_mean_size": 14.3, "mean_absolute_difference_in_changes_between_members_as_percent_of_their_mean_size": 21.5}, "CCSD(T) against ωB97M-V": {"on_each_member's_sign": {"agree": 5, "disagree": 0, "too_close_to_tell": 1}, "on_each_pair's_order": {"agree": 15, "disagree": 0}, "mean_difference": 5.53, "mean_absolute_difference_as_percent_of_the_mean_size": 10.1, "mean_absolute_difference_in_changes_between_members_as_percent_of_their_mean_size": 8.2}}}, {"quantity": "the free energy of the whole reaction with the neutral reagent, between separate molecules with no explicit water at 25 °C, in kJ/mol", "methods_and_checks": ["Each cluster is a free molecule, whose name gives the bond that breaks after a dash, or as atoms 1 and 2 of its SMILES, and one step's rate isn't a film's etch rate. The functionals' values are def2-TZVPD single points by PySCF 2.15.1, in SMD water unless another continuum is named, on B3LYP-D4's structures, which a learned potential proposed, and with B3LYP-D4's vibrations. Any CCSD(T) is Psi4 1.11's DLPNO, with MP2's correction to the basis limit and ωB97M-V's solvation. The separate reactants are the cluster alone, and the etchant with its waters, each at 1 mol/L but for water, which is pure.", "Against eight measured equilibria, ωB97M-V's net reactions are 28 kJ/mol (109%) too favourable for the four in which HF replaces a borate's OH, and 6 (47%) off on average for the rest.", {"for": ["HF"], "about": "Against the NBS tables (Wagman et al., J. Phys. Chem. Ref. Data 11, Suppl. 2, 1982), ωB97M-V in SMD hydrates a lone HF 14 kJ/mol (43%) too weakly, and a water 4 kJ/mol (16%) too strongly, which by itself makes the side with HF too high."}], "members": [{"member": "water", "ωB97M-V": 6.2, "PBE0-D3(BJ)": 7.0, "r²SCAN-D4": 5.2, "LC-ωPBE-D3(BJ)": 8.9, "CCSD(T)": 8.4, "ωB97M-V in C-PCM": 6.6}, {"member": "HF", "ωB97M-V": -26.8, "PBE0-D3(BJ)": -24.6, "r²SCAN-D4": -29.7, "LC-ωPBE-D3(BJ)": -23.0, "CCSD(T)": -25.6, "ωB97M-V in C-PCM": -24.1}, {"member": "H₃PO₄", "ωB97M-V": 14.0, "PBE0-D3(BJ)": 14.1, "r²SCAN-D4": 15.2, "LC-ωPBE-D3(BJ)": 12.8, "CCSD(T)": 15.6, "ωB97M-V in C-PCM": 17.2}], "agreement": {"margin": 4.0, "all methods": {"on_each_member's_sign": {"agree": 3, "disagree": 0}, "on_each_pair's_order": {"agree": 2, "disagree": 0, "too_close_to_tell": 1}}, "PBE0-D3(BJ) against ωB97M-V": {"on_each_member's_sign": {"agree": 3, "disagree": 0}, "on_each_pair's_order": {"agree": 3, "disagree": 0}, "mean_difference": 1.03, "mean_absolute_difference_as_percent_of_the_mean_size": 6.6, "mean_absolute_difference_in_changes_between_members_as_percent_of_their_mean_size": 5.1}, "r²SCAN-D4 against ωB97M-V": {"on_each_member's_sign": {"agree": 3, "disagree": 0}, "on_each_pair's_order": {"agree": 3, "disagree": 0}, "mean_difference": -0.9, "mean_absolute_difference_as_percent_of_the_mean_size": 10.9, "mean_absolute_difference_in_changes_between_members_as_percent_of_their_mean_size": 10.0}, "LC-ωPBE-D3(BJ) against ωB97M-V": {"on_each_member's_sign": {"agree": 3, "disagree": 0}, "on_each_pair's_order": {"agree": 2, "disagree": 0, "too_close_to_tell": 1}, "mean_difference": 1.77, "mean_absolute_difference_as_percent_of_the_mean_size": 16.4, "mean_absolute_difference_in_changes_between_members_as_percent_of_their_mean_size": 12.3}, "CCSD(T) against ωB97M-V": {"on_each_member's_sign": {"agree": 3, "disagree": 0}, "on_each_pair's_order": {"agree": 3, "disagree": 0}, "mean_difference": 1.67, "mean_absolute_difference_as_percent_of_the_mean_size": 10.6, "mean_absolute_difference_in_changes_between_members_as_percent_of_their_mean_size": 2.5}, "ωB97M-V in C-PCM against ωB97M-V": {"on_each_member's_sign": {"agree": 3, "disagree": 0}, "on_each_pair's_order": {"agree": 3, "disagree": 0}, "mean_difference": 2.1, "mean_absolute_difference_as_percent_of_the_mean_size": 13.4, "mean_absolute_difference_in_changes_between_members_as_percent_of_their_mean_size": 6.9}}}]}